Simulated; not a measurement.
{"formula": "PdPt3S4", "space_group": "P4_2/m", "property": "relaxed structure and formation energy", "method": {"name": "r²SCAN", "program": "our DFT code", "known_error": "On compounds other than oxides and halides in our tests, it missed measured formation enthalpies by 0.06 eV per atom and volumes by 1.6% on average. Its competing phases and elements may have used one too. Put on one zero, their energies agreed within 0.13 meV per atom in nine of ten, but about one magnetic run in fifty ended in another state."}, "notes": ["A learned potential took the relaxation's first steps, and DFT finished it. No distortion of lower symmetry was looked for, except any that an order of spins or orbitals brings, so the crystal may be unstable against one.", "The values with spin–orbit coupling rest on a further run, with no atom moved. All the others leave it out. In our tests on six compounds, our DFT code and VASP differed by 0.01 eV per atom on average in the coupling's effect on the formation energy.", "The hull is built from a list of measured and predicted phases of these elements, in the same method. Most of those were relaxed by a learned potential and then loosely by DFT, which in a few left the potential's cell as it was.", "In our tests the cohesive energies of 22 transition metals missed by 0.4 eV per atom on average, and a compound carries its elements' errors in proportion.", "A label such as Pt1 counts that element's sites, in the structure's order.", "The formation energy is relative to fcc Pd (ferromagnetic in r²SCAN, unlike the real metal; the moments lower that metal by about 10 meV per Pd atom), fcc Pt and orthorhombic S₈.", "Our list of phases has no other structure of this formula, so none was compared.", "With spin–orbit coupling a gap in r²SCAN is usually too narrow, so it needn't be nearer the real one than the gap without."], "caution": "Some of these results are doubtful; see the notes after them.", "structure": {"cell": {"a": 6.442, "c": 6.615}, "sites": [["Pd", "2c", 0, 0.5, 0], ["Pt", "2e", 0, 0, 0.25], ["Pt", "4j", 0.4724, 0.2565, 0], ["S", "8k", 0.1958, 0.3055, 0.2279]], "relaxed_in": "r²SCAN", "before_relaxation": {"source": "a calculated one, made by putting other elements into a structure from the Materials Project or the Crystallography Open Database and relaxing it with the learned potential PET-OMat", "space_group": "P4_2/m", "cell": {"a": 6.474, "c": 6.675}, "sites": [["Pd", "2c", 0, 0.5, 0], ["Pt", "2e", 0, 0, 0.25], ["Pt", "4j", 0.4725, 0.256, 0], ["S", "8k", 0.195, 0.3068, 0.2272]]}}, "values": {"formation_energy_eV_per_atom": -0.503, "energy_above_hull_meV_per_atom": 23, "cohesive_energy_eV_per_atom": 4.62, "band_gap_eV": 0.47, "gap_is_direct": false, "least_direct_gap_eV": 0.51, "density_g_per_cm3": 9.92, "volume_Å3_per_atom": 17.16, "magnetic_order": "none", "formation_energy_with_spin_orbit_eV_per_atom": -0.481, "band_gap_with_spin_orbit_eV": 0.37, "least_direct_gap_with_spin_orbit_eV": 0.37, "dimensions_of_bonding": 3, "is_polar": false, "nearest_neighbours_Å": {"Pd–S": 2.33, "Pt–S": 2.33}, "neighbours": {"Pd": "8 S (4 at 2.33 and 4 at 3.31 Å) [PdS₄ square, angles 81 to 99°]", "Pt1": "4 S at 2.34 Å [PtS₄ square]", "Pt2": "4 S (2 at 2.33 and 2 at 2.36 Å) [PtS₄ square, angles 80 to 101°]", "S": "2 Pd at 2.33 and 3.31 Å and 3 Pt (1 at 2.33, 1 at 2.34 and 1 at 2.36 Å)"}, "shortest_distances_of_other_pairs_Å": {"Pt–Pt": 3.16, "Pd–Pt": 3.42}, "lowest_mixture_of_other_formulas": [{"formula": "PtS", "space_group": "P4_2/mmc", "share_of_atoms": 0.75, "formation_energy_eV_per_atom": -0.546, "structure_is_from": "the Materials Project"}, {"formula": "PdS", "space_group": "P4_2/m", "share_of_atoms": 0.25, "formation_energy_eV_per_atom": -0.467, "structure_is_from": "the Materials Project"}], "energy_above_that_mixture_meV_per_atom": 23}, "notes_on_the_results": {"notes": ["With a gap as narrow as this crystal's, r²SCAN can put the wrong valley lowest, as it does in Ge.", "Through its 8 S, Pd shares edges with 12 Pt, and corners with 8 Pd. Through its 4 S, each Pt shares edges with 4 Pd, and corners with 8 Pt (Pt–S–Pt 110 to 124°).", "No moments survive from a start with parallel spins.", "The band gap is indirect, from Z to Γ. The least direct gap lies at Γ.", "Spin–orbit coupling changes the gap by at most a third, and on average narrows the direct gaps by under a third of the least one, so the bands are taken not to be inverted by it.", "In r²SCAN, a gap as narrow as this crystal's is often half the real one, or less."]}, "run_times": {"relaxation_and_ground_state": ["The learned potential PET-MAD, first guess at the structure, which DFT may not use (16 atoms): 15 s on 4 vCPUs (AMD EPYC).", "Our DFT code, r²SCAN single point, 3 runs (16 atoms): from 8 s (36 k-points, spin-polarised) to 15 s (128 k-points) on 4 vCPUs (Intel Xeon), summing to 32 s.", "Our DFT code, r²SCAN relaxation (16 atoms, 96 k-points, 6 steps): 11 s on 16 vCPUs (Intel Xeon).", "Our DFT code, r²SCAN single point with band energies, 2 runs (16 atoms, 96 k-points): 17 s (bands at 32 k-points) and 33 s (bands at 87 k-points) on 4 vCPUs (AMD EPYC).", "Our DFT code, r²SCAN single point with band energies (16 atoms, 96 k-points, bands at 5 k-points): 4 s on 16 vCPUs (AMD EPYC).", "Our DFT code, r²SCAN single point with band energies (16 atoms, 96 k-points, bands at 5 k-points): 3 s on one H100 GPU.", "Our DFT code, r²SCAN+SOC single point with band energies (16 atoms, 48 k-points, bands at 11 k-points): 84 s on 4 vCPUs (AMD EPYC 7R32).", "Our DFT code, r²SCAN+SOC single point with band energies (16 atoms, 48 k-points, with a search for the band edges over many further k-points): 3 s on one H100 GPU.", "Together these used 16 vCPU-minutes and 6 s of an H100."]}}